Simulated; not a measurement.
{"formula": "K2Ag2HfTe4", "space_group": "C222", "property": "effective masses", "method": {"name": "r²SCAN+rVV10 without spin–orbit coupling or phonons, as the bare bands' conductivity masses, averaged over each edge's carriers at 300 K", "program": "The DFT code and BoltzTraP2 26.3.1", "known_error": "In our tests against HSE06 with spin–orbit coupling, r²SCAN's mean masses were 8% off for the electrons of 12 semiconductors and 13% off for the holes of nine, which were mostly too light."}, "notes": ["A carrier's mass is the harmonic mean over directions.", "The distance to the next band is the least at one k-point, among the states within 0.1 eV of the edge.", "Coordinates of k are in the reciprocal axes of the conventional cell.", "The remaining notes are on the crystal's structure and ground state.", "r²SCAN+rVV10 puts Cu's and Ag's filled d levels too high, so such a compound's gap is typically 0.6 to 1.1 eV too narrow, and can close."], "structure": {"cell": {"a": 6.384, "b": 14.594, "c": 6.373}, "sites": [["K", "4k", 0.25, 0.25, 0.2517], ["Ag", "2a", 0, 0, 0], ["Ag", "2c", 0.5, 0, 0.5], ["Hf", "2b", 0, 0.5, 0], ["Te", "8l", 0.2423, 0.3864, 0.7579]], "relaxed_in": "r²SCAN+rVV10", "starting_structure": "a calculated one, made by putting other elements into a structure from the Materials Project or the Crystallography Open Database and relaxing it with the learned potential PET-OMat"}, "values": {"electron_mass_mₑ": 0.58, "electron_masses_by_direction_mₑ": {"along a": 0.42, "along c": 0.56, "along b": 1.0}, "electron_density_of_states_mass_mₑ": 0.59, "effective_density_of_conduction_states_at_300_K_per_cm3": 1.1e+19, "conduction_bottom_at": "zone-boundary point k = (0, 1, 0)", "distance_to_the_next_conduction_band_eV": 0.49, "hole_mass_mₑ": 0.68, "hole_masses_by_direction_mₑ": {"along b": 0.4, "along a": 0.97, "along c": 1.2}, "hole_density_of_states_mass_mₑ": 0.75, "effective_density_of_valence_states_at_300_K_per_cm3": 1.6e+19, "valence_top_at": "zone-boundary point k = (0, 0, 0.5)", "distance_to_the_next_valence_band_eV": 0.67}, "ground_state": {"method": "r²SCAN+rVV10", "program": "dft", "energy_above_hull_meV_per_atom": 16, "magnetic_order": "none"}, "run_times": {"this_property": ["r²SCAN+rVV10 single point with band energies (9 atoms, 36 k-points, bands at 42 k-points): 20 s on 4 vCPUs (Intel Xeon).", "r²SCAN+rVV10 single point with band energies, 5 runs (9 atoms, 36 k-points): from 18 s (bands at 221 k-points) to 38 s (bands at 320 k-points) on 16 vCPUs, summing to 2.2 min.", "BoltzTraP2, band interpolation and Boltzmann transport (9 atoms, 4 bands, 561 irreducible k-points): 17 s on 4 vCPUs (AMD EPYC).", "Together these used 38 vCPU-minutes."]}}